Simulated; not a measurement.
{"formula": "Y3Ni2Ge3", "space_group": "Cmcm", "property": "surface energy and work function", "of": {"face": "(0 1 0)", "termination": "2 Y, with 2 Ge at 0.35 Å beneath it as cut"}, "method": {"name": "r²SCAN on a slab", "program": "dft", "known_error": "In our r²SCAN tests, work functions were 0.2 eV too low on average and up to 0.7 (37 faces of 16 crystals), and five elements' mean surface energies within 21% of measurement; compounds' are untested."}, "notes": ["The slab has no spin, so any moment that Ni would take up at the face is left out.", "The surface stress is rough: in our test on one face of a metal, it went from 0.8 to 1.9 N/m with the mesh and the thickness.", "The cut breaks 17.0 Y–Ge (3.08 to 3.19 Å), 17.0 Y–Y (3.56 to 3.69 Å), 6.8 Y–Ni (2.99 Å) and 3.4 Ge–Ge (2.77 Å) bonds per nm², for the two new faces together.", "The slab is bare and stoichiometric. A learned potential (PET-OMat) chose its cut and starting positions, from which r²SCAN relaxed it. A reconstruction may have been missed, and no other thickness was tried."], "structure": {"cell": {"a": 4.186, "b": 10.305, "c": 14.079}, "sites": [["Y", "4c", 0, 0.132, 0.25], ["Y", "8f", 0, 0.4101, 0.1082], ["Ni", "8f", 0, 0.2997, 0.5995], ["Ge", "4c", 0, 0.8328, 0.25], ["Ge", "8f", 0, 0.1238, 0.0385]], "relaxed_in": "r²SCAN", "starting_structure": "a calculated one from the Materials Cloud three-dimensional crystals database, as copied in the data set Massive Atomic Diversity", "slab": {"atoms": 32, "thickness_A": 10.3, "surface_cell": {"a": 4.19, "b": 14.08, "gamma": 90.0}}}, "values": {"surface_energy_J_per_m2": 1.0, "work_function_eV": 2.91, "tensile_surface_stress_averaged_over_directions_N_per_m": 1.6, "outer_atoms_move_out_from_slab_middle_A": {"Y": -0.06}}, "ground_state": {"method": "r²SCAN", "program": "dft", "energy_above_hull_meV_per_atom": 0, "magnetic_order": "none"}, "run_times": {"this_property": ["The learned potential PET-OMat, first guess at the structure, which DFT may not use (16 atoms): 13 s on 4 vCPUs (AMD EPYC).", "The learned potential PET-OMat, screening and relaxations of candidate slabs, 3 runs (at most 112 atoms): from 50 s (1 face) to 4.4 min (14 faces) on 16 vCPUs, summing to 6.2 min.", "r²SCAN relaxation in a fixed cell (32 atoms, 27 k-points, cell with vacuum, 5 steps): 4 s on one H100 GPU.", "r²SCAN single point, 2 runs: 70 s (16 atoms, 676 k-points) and 93 s (32 atoms, 52 k-points, cell with vacuum) on 4 vCPUs.", "r²SCAN relaxation in a fixed cell, 2 runs (cell with vacuum): 36 s (16 atoms, 81 k-points, 7 steps) and 81 s (80 atoms, 12 k-points, 6 steps) on 16 vCPUs (AMD EPYC).", "r²SCAN single point, 4 runs: from 28 s (16 atoms, 845 k-points) to 86 s (16 atoms, 744 k-points) on 16 vCPUs (AMD EPYC), summing to 3.8 min.", "Together these used 3.4 vCPU-hours and 4 s of an H100.", "These runs were for 3 cuts of its faces together."]}}